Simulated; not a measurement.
{"formula": "CrPt2Al4", "space_group": "R-3m", "property": "relaxed structure and formation energy", "method": {"name": "r²SCAN", "program": "dft", "known_error": "On magnetic metals in our tests, it missed measured formation enthalpies by 0.08 eV per atom and volumes by 2% on average. Its competing phases and elements may have used any of our builds. Put on one zero, their energies agreed within 0.13 meV per atom in nine of ten, but about one magnetic run in fifty ended in another state."}, "notes": ["A learned potential took the relaxation's first steps, and DFT finished it. No distortion of lower symmetry was looked for, except any that an order of spins or orbitals brings, so the crystal may be unstable against one.", "The values with spin–orbit coupling rest on a further run, with no atom moved and the spins started along c. All the others leave it out.", "The hull is built from a list of measured and predicted phases of these elements, in the same method. Most of those were relaxed by a learned potential and then loosely by DFT, which in a few left the potential's cell as it was.", "In our tests the cohesive energies of 22 transition metals missed by 0.4 eV per atom on average, and a compound carries its elements' errors in proportion.", "The states at the Fermi level are averaged over about 0.1 eV.", "A label such as Al1 counts that element's sites, in the structure's order.", "The formation energy is relative to antiferromagnetic bcc Cr, fcc Pt and fcc Al.", "Our list of phases has no other structure of this formula, so none was compared.", "r²SCAN puts the magnetic metals Cr, Fe and Co too low in energy beside many of their compounds, so one that has been made can seem unstable, most of all where that element is among its competing phases. In our tests, the formation energies of CoSb, Co₂P, Zr₂Co, HfCo₂, FeGe, FeSi and Cr₃Si lay about 0.1 to 0.2 eV per atom above measured ones, but those of Pt's alloys with Cr or Fe (CrPt₃, FePt, FePt₃ and Fe₃Pt) lay about as far below.", "r²SCAN can give a metal moments that are too large, or that the real one lacks, and can choose the wrong order."], "structure": {"cell": {"a": 4.253, "c": 20.526}, "sites": [["Cr", "3a", 0, 0, 0], ["Pt", "6c", 0, 0, 0.2536], ["Al", "6c", 0, 0, 0.1304], ["Al", "6c", 0, 0, 0.3844]], "relaxed_in": "r²SCAN", "before_relaxation": {"source": "a guess, made by putting other elements into another crystal's structure, and relaxing or resizing it with learned potentials", "space_group": "R-3m", "cell": {"a": 4.247, "c": 20.487}, "sites": [["Cr", "3a", 0, 0, 0], ["Pt", "6c", 0, 0, 0.2539], ["Al", "6c", 0, 0, 0.1306], ["Al", "6c", 0, 0, 0.3853]]}}, "values": {"formation_energy_eV_per_atom": -0.903, "energy_above_hull_meV_per_atom": 0, "cohesive_energy_eV_per_atom": 5.08, "band_gap_eV": 0.0, "states_at_fermi_level_per_eV_per_atom": 0.16, "unenhanced_sommerfeld_coefficient_mJ_per_K2_per_mol_of_atoms": 0.37, "density_g_per_cm3": 8.52, "volume_Å3_per_atom": 15.31, "magnetic_order": "antiferromagnetic", "kind_of_order_is_decided_in_this_method": true, "net_moment_μB_per_formula_unit": 0.0, "formation_energy_with_spin_orbit_eV_per_atom": -0.897, "band_gap_with_spin_orbit_eV": 0.0, "states_at_fermi_level_with_spin_orbit_per_eV_per_atom": 0.16, "dimensions_of_bonding": 3, "is_polar": false, "nearest_neighbours_Å": {"Pt–Al": 2.52, "Cr–Al": 2.67}, "neighbours": {"Cr": "8 Al (6 at 2.67 and 2 at 2.68 Å) and 6 Pt at 2.95 Å", "Pt": "8 Al at 2.52 to 2.68 Å and 3 Cr at 2.95 Å", "Al1": "4 Pt (1 at 2.53 and 3 at 2.67 Å), 1 Cr at 2.68 Å and 6 Al (3 at 2.87 and 3 at 2.95 Å)", "Al2": "4 Pt (3 at 2.52 and 1 at 2.68 Å), 3 Cr at 2.67 Å and 3 Al at 2.95 Å"}, "lowest_mixture_of_other_formulas": [{"formula": "Pt2Al3", "space_group": "P-3m1", "share_of_atoms": 0.714, "formation_energy_eV_per_atom": -1.083, "structure_is_from": "the Materials Project"}, {"formula": "CrAl", "space_group": "Pm-3m", "share_of_atoms": 0.286, "formation_energy_eV_per_atom": -0.232, "structure_is_by_analogy": true}], "energy_above_that_mixture_meV_per_atom": -64}, "notes_on_the_results": {"notes": ["The relaxed crystal is itself among the listed phases, one built by analogy with a form of MnPt₂Al₄."]}, "run_times": {"relaxation_and_ground_state": ["The learned potential PET-OMat, first guess at the structure, which DFT may not use (7 atoms): 7 s on 4 vCPUs (AMD EPYC).", "r²SCAN single point, 7 runs (spin-polarised): from 7 s (7 atoms, 108 k-points) to 16 s (7 atoms, 864 k-points) on 4 vCPUs (AMD EPYC), summing to 76 s.", "r²SCAN single point, 4 runs (spin-polarised): from 6 s (14 atoms, 196 k-points, light settings) to 23 s (28 atoms, 96 k-points, light settings) on 16 vCPUs (AMD EPYC), summing to 48 s.", "r²SCAN relaxation, 3 runs (spin-polarised): from 8 s (14 atoms, 196 k-points, 4 steps) to 13 s (14 atoms, 432 k-points, 4 steps) on 16 vCPUs (AMD EPYC), summing to 30 s.", "r²SCAN single point with band energies (14 atoms, 432 k-points, bands at 111 k-points, spin-polarised): 16 s on 16 vCPUs (AMD EPYC).", "r²SCAN single point with density of states (14 atoms, 100 k-points, 800-point k-mesh for the density of states, spin-polarised): 9 s on 16 vCPUs (AMD EPYC).", "r²SCAN+SOC single point with density of states (14 atoms, 100 k-points, 800-point k-mesh for the density of states): 25 s on 16 vCPUs (AMD EPYC).", "Together these used 40 vCPU-minutes."]}}